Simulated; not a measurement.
{"formula": "Co5GaS8", "space_group": "F-43m", "property": "effective masses", "method": {"name": "r²SCAN without spin–orbit coupling or phonons, as the bare bands' conductivity masses, averaged over each edge's carriers at 300 K", "program": "The DFT code and BoltzTraP2 26.3.1", "known_error": "Our tests don't cover masses that fail their checks, or that are from a gap under 0.1 eV."}, "notes": ["The remaining notes are on the crystal's structure and ground state.", "r²SCAN's large moments can open a gap in a chalcogenide or pnictide of Fe, Co or Ni that is really a metal, as FeSe is, though a real gap may also be over twice as wide.", "r²SCAN can choose the wrong magnetic order, or give one to a crystal that really has none."], "caution": "Some of these results are doubtful; see the notes after them.", "values": {"electron_mass_mₑ": null, "hole_mass_mₑ": null}, "structure": {"cell": {"a": 9.525}, "sites": [["Co", "4a", 0, 0, 0], ["Co", "16e", 0.6275, 0.6275, 0.6275], ["Ga", "4c", 0.25, 0.25, 0.25], ["S", "16e", 0.3887, 0.3887, 0.3887], ["S", "16e", 0.8626, 0.8626, 0.8626]], "relaxed_in": "r²SCAN", "starting_structure": "a calculated one from the Alexandria database"}, "ground_state": {"method": "r²SCAN", "program": "dft", "energy_above_hull_meV_per_atom": 20, "magnetic_order": "antiferromagnetic"}, "notes_on_the_results": {"notes": ["Carrier masses, by BoltzTraP2 on the DFT code's bands in r²SCAN without spin–orbit coupling, whose gap is 0.08 eV. They are averaged over the carriers in all of a band edge's valleys at 300 K, with one relaxation time, and over magnetic domains. The figures in these notes are only a guide, and aren't given as values.", "Electrons: 0.90 mₑ in all directions. Their density-of-states mass, with all bands and valleys, is 2.47 mₑ. At the edge's own wavevector, the next band of its spin lies 0.06 eV higher. Among the states within 0.1 eV of the edge, that vertical distance falls to about 0.04 eV.", "Holes: 2.59 mₑ in all directions. Their density-of-states mass, with all bands and valleys, is 2.93 mₑ. At the edge's own wavevector, the next band of its spin lies 0.72 eV lower. Among the states within 0.1 eV of the edge, that vertical distance falls to about 0.45 eV.", "The magnetic cell is twice as large as the crystal's primitive cell. That folds the bands, so the next band can be the same one, brought from another wavevector.", "With a gap under 0.1 eV the masses are unsure, since a slight error in the levels could close it, or change a light mass greatly.", "The remaining notes are on the crystal's structure and ground state.", "The Co ions lie on a symmetry axis and, by a rough count from the net moment, may have their d level partly filled. Uniform strains that split it led to no clearly lower state, but no run started from a Jahn–Teller distortion that alternates from ion to ion. So r²SCAN could have missed a gap that needs such a distortion, or an order of the orbitals or charges.", "In its magnetic order, a distortion strains the crystal by up to 0.6% and shifts atoms by up to 0.04 Å, which is averaged out in the structure that is given."]}, "run_times": {"this_property": ["r²SCAN single point with band energies, 6 runs (28 atoms, 256 k-points, spin-polarised): from 60 s (bands at 1 k-point) to 5.1 min (bands at 320 k-points) on 16 vCPUs (AMD EPYC), summing to 18 min.", "BoltzTraP2, band interpolation and Boltzmann transport (28 atoms, 10 bands, 353 irreducible k-points): 5 s on 4 vCPUs (AMD EPYC).", "Together these used 4.8 vCPU-hours."]}}